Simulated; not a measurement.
{"formula": "Ba2In2O5", "space_group": "Pmm2", "property": "surface energy and band edges", "of": {"face": "(1 0 0)", "terminations": ["In2O3, with Ba2O2 at 2.06 Å beneath it as cut", "Ba2O2, with In2O3 at 2.06 Å beneath it as cut"]}, "method": {"name": "r²SCAN on a slab, with HSE06 for the band edges that are marked so", "program": "dft", "known_error": "In our tests on ten faces, ionisation energies were on average 0.4 eV off in HSE06 and 0.8 in r²SCAN, and up to 1.1 and 1.7 too low (MgO), and seven faces' affinities 0.3 and 0.4 eV off on average, and up to 0.9 and 1.2; the surface energy is untested."}, "notes": ["The band edges are the crystal's own, and leave out the face's states in the gap, which either side may hold.", "The cut breaks 16.4 Ba–O (2.79 to 3.16 Å) and 5.5 In–O (2.06 to 2.21 Å) bonds per nm², for the two new faces together.", "The slab's two sides differ, so its energy and stress are their means, and any pair of numbers is in the order of the terminations.", "The slab is bare and stoichiometric. A learned potential (PET-OMat) chose its cut and starting positions, from which r²SCAN relaxed it, with its middle held. A reconstruction may have been missed.", "The remaining notes are on the crystal's structure and ground state.", "The gap of an oxide of Zn, Cd, In or tetravalent Sn in r²SCAN is often half the real one."], "caution": "Some of these results are doubtful; see the notes after them.", "structure": {"cell": {"a": 4.12, "b": 8.627, "c": 4.253}, "sites": [["Ba", "2g", 0, 0.2176, 0], ["In", "1c", 0.5, 0, 0.4905], ["In", "1d", 0.5, 0.5, 0.5727], ["O", "1a", 0, 0, 0.5058], ["O", "1b", 0, 0.5, 0.7631], ["O", "1c", 0.5, 0, 0.9905], ["O", "2h", 0.5, 0.2723, 0.4477]], "relaxed_in": "r²SCAN", "starting_structure": "a calculated one from the Alexandria database", "slab": {"atoms": 45, "thickness_A": 20.6, "surface_cell": {"a": 4.25, "b": 8.63, "gamma": 90.0}}}, "values": {"mean_surface_energy_J_per_m2": 0.81, "ionisation_energy_eV": [5.07, 2.53], "electron_affinity_eV": [4.17, 1.62], "ionisation_energy_hse06_eV": [5.45, 3.04], "electron_affinity_hse06_eV": [3.78, 1.38], "empty_surface_states_below_conduction_bottom_eV": 0.34, "mean_tensile_surface_stress_averaged_over_directions_N_per_m": 1.5, "outer_atoms_move_out_from_slab_middle_A": [{"In": {"least": -0.45, "greatest": 0.08}, "O": {"least": -0.23, "greatest": 0.12}}, {"Ba": -0.21, "O": {"least": -1.19, "greatest": 0.15}}]}, "ground_state": {"method": "r²SCAN", "program": "dft", "energy_above_hull_meV_per_atom": 60, "magnetic_order": "none"}, "notes_on_the_results": {"notes": ["Relaxing moves O atoms by up to 1.7 Å, so the values are of a face that has rearranged, and may no longer end as it was cut.", "The remaining notes are on the crystal's structure and ground state.", "Another structure of this formula, one from the Materials Project in space group Ima2, lies 59 meV per atom below the crystal."]}, "run_times": {"this_property": ["The learned potential PET-OMat, first guess at the structure, which DFT may not use (9 atoms): 7 s on 4 vCPUs (AMD EPYC).", "The learned potential PET-OMat, screening and relaxations of candidate slabs, 6 runs (at most 128 atoms): from 28 s (1 face) to 5.8 min (12 faces) on 16 vCPUs, summing to 12 min.", "r²SCAN single point, 30 runs: from 19 s (9 atoms, 1,404 k-points) to 9.4 min (90 atoms, 42 k-points, cell with vacuum) on 16 vCPUs, summing to 69 min.", "r²SCAN single point, 12 runs: from 14 s (9 atoms, 90 k-points) to 70 s (36 atoms, 15 k-points, cell with vacuum) on 4 vCPUs (Intel Xeon), summing to 6.5 min.", "r²SCAN relaxation in a fixed cell, 10 runs (cell with vacuum): from 21 s (36 atoms, 8 k-points, 9 steps) to 10 min (90 atoms, 20 k-points, 11 steps) on 16 vCPUs, summing to 22 min.", "r²SCAN single point with band energies, 2 runs (28 k-points, bands at 26 k-points, cell with vacuum): 2.0 min (45 atoms) and 2.7 min (54 atoms) on 16 vCPUs (Intel Xeon).", "r²SCAN single point with band energies, 2 runs (9 atoms, bands at 1 k-point): 12 s (75 k-points) and 18 s (120 k-points) on 4 vCPUs (Intel Xeon).", "HSE06 single point with band energies (9 atoms, 120 k-points, bands at 1 k-point): 27 s on 16 vCPUs (Intel Xeon).", "HSE06 single point, 3 runs (cell with vacuum): from 30 s (27 atoms, 8 k-points) to 1.9 min (36 atoms, 15 k-points) on 16 vCPUs, summing to 4.1 min.", "Together these used 30 vCPU-hours.", "These runs were for 10 cuts of its faces together."]}}